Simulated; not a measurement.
{"formula": "EuCu6P2", "space_group": "P4/mmm", "property": "Mössbauer parameters", "of": {"nucleus": "151Eu"}, "method": {"name": "r²SCAN", "program": "dft", "known_error": "In our tests its isomer shifts missed 26 measured ones by 1.3 mm/s on average, of a range of 14."}, "notes": ["The parameters are for atoms at rest. Velocities are for the γ ray of 21.54 keV. The coupling is eQVzz, for the ground level's tabulated quadrupole moment Q of +903 mb (Stone, IAEA, INDC(NDS)-0833, 2021).", "The isomer shift is against EuF₃, from the density at the nucleus by a straight line that is fitted to the measured shifts of 26 sites. It spreads the shifts of Eu(II) about half as widely again as they are measured. For Eu(III) it has held only in oxides and a fluoride. Beside Cl and Br, r²SCAN left that ion partly divalent, and its shift 4 mm/s too low. We haven't compared this nucleus's calculated couplings with measured ones.", "Spin–orbit coupling is left out, which can move the gradients at and beside Eu. In our tests it moved some heavy elements' by next to nothing, and Bi's in Bi₂Se₃ by over half.", "The gradients are those of the magnetic state, whose order, uneven filling of the orbitals or slight distortion can give a site a gradient or an asymmetry that the structure's symmetry forbids.", "In a metal, Eu that is really trivalent or of intermediate valence can come out too nearly divalent, with a shift that is several mm/s too low.", "The remaining notes are on the crystal's structure and ground state.", "r²SCAN puts Eu's filled 4f levels too high, which narrows the gap of a compound of divalent Eu or closes it, and its volume can be 5% too small. It also binds trivalent Eu too weakly, by about 0.6 eV for each Eu atom beyond its usual error, in our test against measurement.", "r²SCAN can choose the wrong magnetic order in a metal."], "caution": "Some of these results are doubtful; see the notes after them.", "structure": {"cell": {"a": 3.918, "c": 8.48}, "sites": [["Eu", "1a", 0, 0, 0], ["Cu", "1b", 0, 0, 0.5], ["Cu", "1d", 0.5, 0.5, 0.5], ["Cu", "4i", 0, 0.5, 0.3154], ["P", "2h", 0.5, 0.5, 0.1767]], "relaxed_in": "r²SCAN", "starting_structure": "a calculated one from the Alexandria database"}, "values": {"sites": {"Eu": {"isomer_shift_mm_per_s": -9.7, "quadrupole_coupling_mm_per_s": -0.32, "Vzz_1e21_V_per_m2": -0.26, "asymmetry": 0, "Vzz_axis": "along c"}}}, "ground_state": {"method": "r²SCAN", "program": "dft", "energy_above_hull_meV_per_atom": 28, "magnetic_order": "ferromagnetic"}, "notes_on_the_results": {"notes": ["At Eu, a coarser mesh of k-points changes the quadrupole coupling by 0.04 mm/s.", "No hyperfine field is given, since in our tests at Eu and Gd its contact part was 3 to 8 times the whole measured field."]}, "run_times": {"this_property": ["r²SCAN single point with electric field gradients, 2 runs (9 atoms, spin-polarised): 43 s (1,440 k-points) and 76 s (3,072 k-points) on 16 vCPUs (Intel Xeon)."]}}